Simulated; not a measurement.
{"fragment": "CH4", "formula": "CH4", "face": "NiAl(110)", "about": "Part of a network of reactions for the thermal atomic layer deposition of NiAl on itself. The slab was cut from the crystal at rev-vdW-DF2's lattice (a = 2.881 Å), and is 6.2 Å thick, with its lowest 50% of atoms held and Al and Ni outermost. In rev-vdW-DF2 it had the lowest surface energy of 8 endings of 5 low-index faces that aren't polar, each in its smallest cell, at chemical potentials midway between those of the film's equilibria with its two neighbouring solids. In rev-vdW-DF2's tests of this slab with Cl, CO and an adatom, a finer k-mesh than the energies' moved an energy of adsorption by up to 0.02 eV (1.2%), a wider cell (where the site was the same) by 0.01 eV (1.1%), and more held layers by 0.04 eV (2.9%), where the percentages are of those energies' mean size.", "method": "Plane-wave PAW DFT. rev-vdW-DF2 made the structures and vibrations, from starts that learned potentials proposed, and r²SCAN+rVV10, optB88-vdW and RPBE are single points on those structures. optB88-vdW is close kin to rev-vdW-DF2, so their agreement shows little, and RPBE has no dispersion, so it binds large fragments too weakly. A star marks what is adsorbed. Each fragment is alone in its cell on a clean face, where a film that grows is crowded and rough. Energies are electronic, with no zero-point energy unless they say so. The slab is Al32Ni32, with its lowest 32 atoms held, in a cell of 0.94 nm² by 25 Å, with a dipole correction. Its k-mesh is 2×2 shifted for structures and 3×3 for energies, which are extrapolated from a Gaussian smearing of 0.2 eV. Each energy had a search for lower electronic states. rev-vdW-DF2's also tested for a magnet, and the other methods have spin only where it found one. Free molecules and solids were relaxed in rev-vdW-DF2 too, in cells and meshes of their own, and each method has one cutoff for them and the slab. Atoms count as bonded within 1.22 times the sum of their covalent radii plus 0.1 Å, and hollows of different stacking aren't told apart. Wavenumbers are with the slab held still, so by the reduced mass the stretch of a bond to one of its atoms is too low, by up to about half where that atom is much the lighter.", "search": "The learned potential PET-MAD relaxed 32 starts, which were made by docking it at random sites. It then tried 16 changes to the lowest. Another learned potential relaxed 96 more starts. DFT relaxed 5 of the proposed structures.", "known_errors": ["Against 9 binding energies of H, O and small molecules on Ru, Rh and Ir, derived from measurements, the mean absolute error was 0.33 eV (29% of the mean size) in rev-vdW-DF2, 0.49 (43%) in r²SCAN+rVV10, 0.33 (29%) in optB88-vdW and 0.29 (25%) in RPBE. In rev-vdW-DF2, all of them were too strong. RPBE's error is mostly that of NH₃ and two alkanes, which it binds too weakly or not at all. In rev-vdW-DF2, 7 differences between them of over 0.2 eV (0.61 on average) were 25% off, and 100% had the right sign. So rev-vdW-DF2 missed our pass mark (0.2 eV and 25%, with differences under 50% off and 85% right in sign). Trends between faces are barely tested. No measured case had a halogen, a precursor or a large ligand, or was on Mo or a compound.", "A random 75 early fragments were searched again, about three times as hard and from another seed. In rev-vdW-DF2 that found a state over 0.1 eV lower (3% of a mean formation energy) in 6 of them, by at most 0.8 eV. The larger ones among them had had about 50 to 65 starts on PET-MAD, where later ones have 112."], "adsorption_energy_eV": {"reaction": "CH4(g) → CH4*", "rev-vdW-DF2": -0.11, "r²SCAN+rVV10": -0.12, "optB88-vdW": -0.15, "RPBE": 0.05, "range": "0.20 eV, 186% of their mean size (0.04 eV without RPBE)", "signs": "differ, but only by RPBE's"}, "desorption": {"about": "Whole, by detailed balance with an ideal gas, assuming that every collision sticks with no barrier, on 15 sites a nm². It may react sooner. The adsorbate's atoms vibrate harmonically on a rigid slab, with imaginary modes and those under 50 cm⁻¹ raised to that, which understates the entropy of what is loosely bound.", "°C": [200, 300, 400], "rev-vdW-DF2_zero_point_change_on_adsorbing_eV": 0.02, "free_energy_of_adsorption_at_10_Pa_eV": {"rev-vdW-DF2": [0.69, 0.85, 1.0], "r²SCAN+rVV10": [0.69, 0.84, 0.99], "optB88-vdW": [0.66, 0.81, 0.96]}, "log10_rate_constant_per_s": {"rev-vdW-DF2": [11.7, 11.7, 11.7], "r²SCAN+rVV10": [11.6, 11.6, 11.6], "optB88-vdW": [11.3, 11.4, 11.4], "range": [0.4, 0.3, 0.3]}, "unbound_at_this_structure_or_too_weakly_bound_for_a_rate_in": ["RPBE"]}, "in_rev-vdW-DF2": {"bonded": "no bond to the slab", "bonds_to_the_slab_Å": "none, and the nearest contact is 3.35 Å", "own_bonds_Å": {"C1–H2": 1.1, "C1–H3": 1.1, "C1–H4": 1.1, "C1–H5": 1.1}, "bader_charge_e": -0.02, "bader_charges_e": {"C1": -0.01, "H2": 0.0, "H3": -0.01, "H4": -0.0, "H5": -0.0}, "work_function_eV": {"clean": 4.89, "with_it": 4.84}, "largest_move_of_a_slab_atom_Å": 0.01, "wavenumbers_cm-1": "20 36 62 66 86 107 1284 1288 1291 1504 1505 2940 3041 3047 3055", "structure_Å": "C1 0.00 0.00 3.68; H2 -0.01 0.01 4.78; H3 0.84 -0.61 3.34; H4 -0.94 -0.42 3.31; H5 0.11 1.02 3.30"}, "run_times": ["a search for a fragment's poses with the learned potential PET-MAD (69 atoms): 105 s on 16 vCPUs (AMD EPYC).", "relaxations with a learned potential, and not DFT (69 atoms): 6 s on one shared H100.", "rev-vdW-DF2 relaxation of a slab, 6 runs (64 to 69 atoms): 23 to 194 s each on 16 vCPUs (AMD EPYC).", "rev-vdW-DF2 single point on a slab, with a search for lower electronic states, 3 runs (64 to 69 atoms): 12 to 195 s each on 16 vCPUs (AMD EPYC).", "r²SCAN+rVV10 single point on a slab, with a search for lower electronic states, 2 runs (64 to 69 atoms): 68 to 127 s each on 16 vCPUs (AMD EPYC).", "optB88-vdW single point on a slab, with a search for lower electronic states, 2 runs (64 to 69 atoms): 25 to 48 s each on 16 vCPUs (AMD EPYC).", "RPBE single point on a slab, with a search for lower electronic states, 2 runs (64 to 69 atoms): 17 to 36 s each on 16 vCPUs (AMD EPYC).", "rev-vdW-DF2 force constants of an adsorbate by finite differences in the DFT code (69 atoms): 394 s on 16 vCPUs (AMD EPYC)."]}